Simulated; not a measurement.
{"formula": "CuAsBrCl6", "space_group": "P1", "property": "band gap", "method": {"name": "HSE06, without phonons or spin–orbit coupling", "program": "dft", "known_error": "In our tests on 44 magnetic insulators of 3d metals, HSE06 missed the measured gap, mostly an edge of absorption, by 0.7 eV on average, and was usually too wide."}, "notes": ["Whether the gap is direct is judged in the zone of the magnetic cell, which is twice as large as the crystal's primitive cell and folds its bands.", "The remaining notes are on the crystal's structure and ground state.", "r²SCAN+rVV10 can choose the wrong magnetic order, or give one to a crystal that really has none."], "caution": "The crystal's structure or ground state is in some doubt; see the notes after the results.", "values": {"band_gap_eV": 2.21, "gap_type": "indirect", "least_direct_gap_eV": 2.32, "sizes_of_the_largest_moments_within_atomic_spheres_μB": {"Cu": 0.64}}, "structure": {"cell": {"a": 6.795, "b": 6.886, "c": 7.235, "alpha": 105.11, "beta": 105.24, "gamma": 119.65}, "sites": [["Cu", "1a", 0, 0, 0], ["As", "1a", 0.644, 0.4068, 0.0331], ["Br", "1a", 0.8503, 0.1151, 0.4891], ["Cl", "1a", 0.0826, 0.8203, 0.2013], ["Cl", "1a", 0.214, -0.0402, 0.8245], ["Cl", "1a", 0.4638, 0.5738, 0.9227], ["Cl", "1a", 0.6191, 0.4627, 0.3327], ["Cl", "1a", 0.7122, -0.0218, 0.7271], ["Cl", "1a", 0.9952, 0.2717, 0.252]], "relaxed_in": "r²SCAN+rVV10", "starting_structure": "a calculated one from the Alexandria database"}, "ground_state": {"method": "r²SCAN+rVV10", "program": "dft", "energy_above_hull_meV_per_atom": 80, "band_gap_eV": 0.84, "magnetic_order": "antiferromagnetic"}, "notes_on_the_results": {"notes": ["The remaining notes are on the crystal's structure and ground state.", "The crystal's relaxation moved far from the starting structure."]}, "run_times": {"this_property": ["HSE06 single point with band energies (18 atoms, 16 k-points, bands at 5 k-points, spin-polarised): 78 s on 32 vCPUs (Intel Xeon)."]}}